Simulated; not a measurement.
{"formula": "SbP2O6F", "space_group": "C2/c", "property": "spin–orbit splittings at the band edges", "method": {"name": "r²SCAN with spin–orbit coupling", "program": "dft", "known_error": "In our tests on 11 semiconductors with no atom heavier than tellurium, r²SCAN's split-off energies were typically 5% under the measured ones (in Carrier and Wei, arXiv:cond-mat/0403409), while its gaps are usually too narrow, and its spin splittings have had only one test against measurement (Sakano et al., arXiv:1205.3005)."}, "notes": ["The bands, and so the gap, were made self-consistent with spin–orbit coupling, with no atom moved.", "The crystal has an inversion, which with time reversal keeps every level twofold, so no band's spins are split.", "Coordinates of k are in the reciprocal axes of the conventional cell.", "The remaining notes are on the crystal's structure and ground state.", "The gap in r²SCAN is typically 20 to 30% too narrow, by our tests."], "caution": "The crystal's structure or ground state is in some doubt; see the notes after the results.", "structure": {"cell": {"a": 13.266, "b": 11.79, "c": 4.379, "beta": 116.12}, "sites": [["Sb", "4e", 0, 0.2394, 0.25], ["P", "8f", 0.2348, 0.0802, 0.5316], ["O", "8f", 0.1121, 0.1094, 0.4162], ["O", "8f", 0.1782, 0.3378, 0.265], ["O", "8f", 0.2485, 0.4583, 0.7903], ["F", "4e", 0, 0.7906, 0.25]], "relaxed_in": "r²SCAN", "starting_structure": "a calculated one from the Alexandria database"}, "values": {"r²SCAN_gap_without_the_coupling_eV": 4.52, "r²SCAN_gap_with_the_coupling_eV": 4.45, "valence_top_at": "near k = (0.79, 0, −0.52)", "conduction_bottom_at": "near k = (0.6, 0.17, −0.47)", "valence_spin_splitting_meV": 0, "valence_spin_splitting_coefficient_α_eV_Å": 0, "conduction_spin_splitting_meV": 0, "conduction_spin_splitting_coefficient_α_eV_Å": 0}, "ground_state": {"method": "r²SCAN", "program": "dft", "energy_above_hull_meV_per_atom": 41, "magnetic_order": "none"}, "notes_on_the_results": {"notes": ["Without the coupling, neither edge is a threefold level that lies clear of the other bands, so no split-off energy is given.", "The remaining notes are on the crystal's structure and ground state.", "The crystal's relaxation moved far from the starting structure."]}, "run_times": {"this_property": ["r²SCAN+SOC single point with band energies (20 atoms, 30 k-points, with a search for the band edges over many further k-points): 19 s on 16 vCPUs (AMD EPYC)."]}}